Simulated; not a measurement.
{"formula": "BaZn2Ga6", "space_group": "P4/mmm", "property": "Bader charges", "method": {"name": "r²SCAN, with Bader's analysis of the density", "program": "our DFT code", "known_error": "In our tests on over 100 crystals, our DFT code's and VASP's mean charges of an element differed by 0.01 e in the median, and by about 0.3 e at most, in perchlorates, where our DFT code's match a calculation with all the electrons."}, "notes": ["Sites are numbered by element in the order of the structure's list, and are given only where an element's atoms differ by 0.05 e or more.", "A Bader charge is not an oxidation state: in a salt it's usually smaller, and in an alloy it also counts how the atoms share the space.", "Our own script averages the atoms' charges, and gives any maximum of the density on a bond between two like atoms of a non-metal or metalloid to those atoms.", "Electrons between the atoms, as in an electride, count as an atom's unless the density has a maximum there."], "values": {"mean_charges_e": {"Ba": 1.24, "Zn": -0.13, "Ga": -0.16}, "charges_of_unlike_sites_e": {"Ga1": -0.17, "Ga2": 0.01, "Ga3": -0.2}, "mean_basin_volumes_Å3": {"Ba": 27.0, "Zn": 19.3, "Ga": 19.3}}, "structure": {"cell": {"a": 4.82, "c": 7.819}, "sites": [["Ba", "1a", 0, 0, 0], ["Zn", "2h", 0.5, 0.5, 0.1589], ["Ga", "1b", 0, 0, 0.5], ["Ga", "1d", 0.5, 0.5, 0.5], ["Ga", "4i", 0, 0.5, 0.3216]], "relaxed_in": "r²SCAN", "starting_structure": "a calculated one from the Alexandria database"}, "ground_state": {"method": "r²SCAN", "program": "our DFT code", "energy_above_hull_meV_per_atom": 108, "magnetic_order": "none"}, "run_times": {"this_property": ["Our DFT code, r²SCAN single point with Bader charges (9 atoms, 500 k-points): 25 s on 4 vCPUs (AMD EPYC)."]}}